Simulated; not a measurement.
{"formula": "LiInSe2", "space_group": "Pna2_1", "property": "phonon spectrum", "method": {"name": "harmonic phonons by finite displacements in r²SCAN+rVV10", "program": "The DFT code for the forces and phonopy 4.13 for the interpolation, with our own scripts for the force constants and sums", "known_error": "In our tests of r²SCAN on insulators without moments, the highest optical frequency at Γ, without any longitudinal shift, was typically 1.3% from the measured one (91 crystals) and the entropy at 298 K 1.2% (62), with nine in ten within about 6 and 4%, but one soft polar mode was 30% too low."}, "notes": ["The force constants are from frozen waves at 8 distinct wavevectors, on a superlattice that is at least 13 Å across.", "The LO–TO splitting is from Born charges and ε∞ found by perturbation theory with r²SCAN.", "The optical frequencies at Γ are without the shift of the longitudinal modes.", "The sums over the modes are given whether or not the crystal survives to each temperature, and leave out anharmonicity and thermal expansion.", "An instability between the calculated wavevectors could be missed, as could a weak one to a uniform strain.", "The Debye temperature is that of a Debye spectrum with the same mean frequency, and can lie far from the usual one, which rests on the sound waves.", "The dispersion's lines are in the reciprocal axes of the conventional cell, and run from Γ up to the wave that doubles the primitive cell. A point with * is interpolated, which is least sure for the lowest branches, and can make a real mode imaginary. At ζ = 0 the longitudinal modes have their shift for that direction.", "Wavevectors q are in the reciprocal axes of the conventional cell.", "The remaining notes are on the crystal's structure and ground state.", "The gap in r²SCAN+rVV10 is typically 20 to 30% too narrow, by our tests."], "values": {"has_imaginary_modes": false, "highest_frequency_cm-1": 369, "optical_frequencies_at_gamma_cm-1": [42, 42, 44, 54, 62, 69, 70, 71, 78, 81, 82, 86, 89, 90, 102, 111, 119, 160, 161, 173, 190, 198, 202, 205, 206, 208, 208, 210, 211, 212, 214, 216, 216, 324, 326, 327, 332, 333, 334, 336, 341, 347, 347, 351, 358], "highest_longitudinal_frequency_at_gamma_cm-1": 369, "frequencies_at_zone_boundary_cm-1": {"q = (0, 1/2, 0)": [32, 32, 34, 34, 51, 51, 64, 64, 70, 70, 74, 74, 85, 85, 88, 88, 95, 95, 109, 109, 157, 157, 179, 179, 201, 201, 205, 205, 206, 206, 212, 212, 216, 216, 224, 224, 325, 325, 330, 330, 335, 335, 343, 343, 346, 346, 360, 360], "q = (0, 0, 1/2)": [33, 33, 34, 34, 51, 51, 57, 57, 58, 58, 60, 60, 79, 79, 83, 83, 97, 97, 122, 122, 163, 163, 182, 182, 205, 205, 206, 206, 210, 210, 213, 213, 215, 215, 221, 221, 328, 328, 329, 329, 339, 339, 346, 346, 356, 356, 358, 358], "q = (1/2, 0, 0)": [34, 34, 36, 36, 42, 42, 60, 60, 64, 64, 74, 74, 80, 80, 86, 86, 90, 90, 114, 114, 161, 161, 180, 180, 202, 202, 206, 206, 209, 209, 213, 213, 215, 215, 223, 223, 325, 325, 331, 331, 335, 335, 336, 336, 349, 349, 365, 365], "q = (1/2, 1/2, 0)": [39, 39, 40, 40, 55, 55, 64, 64, 68, 68, 71, 71, 84, 84, 88, 88, 92, 92, 105, 105, 156, 156, 180, 180, 200, 200, 204, 204, 210, 210, 212, 212, 218, 218, 223, 223, 325, 325, 330, 330, 337, 337, 337, 337, 348, 348, 361, 361], "q = (0, 1/2, 1/2)": [41, 41, 45, 45, 50, 50, 55, 55, 64, 64, 70, 70, 78, 78, 88, 88, 96, 96, 115, 115, 158, 158, 182, 182, 204, 204, 204, 204, 209, 209, 214, 214, 217, 217, 222, 222, 327, 327, 332, 332, 337, 337, 345, 345, 352, 352, 359, 359], "q = (1/2, 0, 1/2)": [45, 45, 45, 45, 54, 54, 54, 54, 61, 61, 61, 61, 72, 72, 72, 72, 108, 108, 108, 108, 173, 173, 173, 173, 207, 207, 207, 207, 212, 212, 212, 212, 218, 218, 218, 218, 328, 328, 328, 328, 343, 343, 343, 343, 359, 359, 359, 359], "q = (1/2, 1/2, 1/2)": [49, 49, 50, 50, 53, 53, 55, 55, 64, 64, 70, 70, 76, 76, 78, 78, 106, 106, 106, 106, 167, 167, 168, 168, 205, 205, 209, 209, 211, 211, 214, 214, 217, 217, 220, 220, 326, 326, 331, 331, 339, 339, 345, 345, 355, 355, 357, 357]}, "dispersion_cm-1": {"(ζ, 0, 0)": {"ζ = 0": [0, 0, 0, 42, 42, 44, 54, 62, 69, 70, 71, 78, 82, 86, 86, 89, 90, 102, 111, 119, 160, 161, 173, 190, 198, 202, 205, 205, 208, 210, 211, 212, 214, 216, 216, 229, 324, 326, 327, 332, 333, 334, 336, 341, 347, 351, 358, 369], "ζ = 1/4*": [18, 19, 36, 42, 43, 50, 54, 62, 62, 68, 70, 74, 78, 78, 85, 88, 92, 100, 113, 118, 160, 161, 175, 187, 199, 202, 205, 206, 209, 211, 211, 213, 214, 216, 218, 227, 325, 325, 328, 332, 334, 335, 336, 338, 348, 350, 361, 368], "ζ = 1/2": [34, 34, 36, 36, 42, 42, 60, 60, 64, 64, 74, 74, 80, 80, 86, 86, 90, 90, 114, 114, 161, 161, 180, 180, 202, 202, 206, 206, 209, 209, 213, 213, 215, 215, 223, 223, 325, 325, 331, 331, 335, 335, 336, 336, 349, 349, 365, 365]}, "(0, ζ, 0)": {"ζ = 0": [0, 0, 0, 42, 42, 44, 54, 62, 69, 70, 71, 78, 81, 82, 86, 89, 91, 102, 111, 119, 160, 161, 173, 190, 198, 203, 205, 208, 208, 210, 210, 211, 214, 216, 217, 225, 324, 326, 331, 332, 333, 334, 341, 347, 347, 348, 358, 364], "ζ = 1/4*": [17, 18, 31, 42, 45, 51, 57, 63, 68, 69, 74, 79, 80, 83, 86, 92, 92, 96, 110, 115, 159, 159, 175, 185, 201, 203, 204, 205, 207, 209, 211, 211, 215, 216, 221, 225, 325, 326, 330, 331, 333, 336, 341, 345, 346, 347, 358, 363], "ζ = 1/2": [32, 32, 34, 34, 51, 51, 64, 64, 70, 70, 74, 74, 85, 85, 88, 88, 95, 95, 109, 109, 157, 157, 179, 179, 201, 201, 205, 205, 206, 206, 212, 212, 216, 216, 224, 224, 325, 325, 330, 330, 335, 335, 343, 343, 346, 346, 360, 360]}, "(0, 0, ζ)": {"ζ = 0": [0, 0, 0, 42, 42, 44, 54, 63, 69, 70, 71, 78, 81, 82, 89, 89, 90, 102, 111, 119, 160, 161, 173, 190, 202, 204, 205, 208, 208, 208, 210, 211, 212, 216, 217, 227, 325, 326, 327, 333, 334, 336, 341, 347, 347, 351, 358, 359], "ζ = 1/4*": [19, 20, 40, 42, 44, 48, 51, 60, 62, 66, 67, 73, 74, 81, 82, 83, 85, 112, 114, 122, 161, 168, 169, 188, 204, 205, 207, 207, 209, 210, 211, 211, 213, 216, 216, 225, 326, 327, 329, 331, 336, 336, 345, 346, 349, 354, 359, 359], "ζ = 1/2": [33, 33, 34, 34, 51, 51, 57, 57, 58, 58, 60, 60, 79, 79, 83, 83, 97, 97, 122, 122, 163, 163, 182, 182, 205, 205, 206, 206, 210, 210, 213, 213, 215, 215, 221, 221, 328, 328, 329, 329, 339, 339, 346, 346, 356, 356, 358, 358]}}, "density_of_states": {"bin_width_cm-1": 20, "percent_of_modes": [0, 4, 11, 14, 7, 5, 0, 2, 5, 1, 22, 3, 0, 0, 0, 0, 13, 10, 2]}, "mean_frequency_cm-1": 181, "mean_frequency_by_element_cm-1": {"Li": 326, "In": 126, "Se": 136}, "debye_temperature_of_the_mean_frequency_K": 347, "widest_gap_cm-1": 95, "branch_groups": [{"branches": 20, "range_cm-1": [0, 123], "kinetic_energy_percent": {"Se": 63, "In": 34}}, {"branches": 4, "range_cm-1": [156, 190], "kinetic_energy_percent": {"Se": 91}}, {"branches": 12, "range_cm-1": [198, 229], "kinetic_energy_percent": {"Se": 59, "In": 40}}, {"branches": 12, "range_cm-1": [324, 369], "kinetic_energy_percent": {"Li": 94}}], "zero_point_energy_meV_per_atom": 33.7, "vibrational_free_energy_meV_per_atom": {"50 K": 33, "100 K": 27, "200 K": 6, "298 K": -25, "600 K": -165, "1000 K": -408}, "vibrational_entropy_J_per_K_mol_atoms": {"50 K": 5.8, "100 K": 13.8, "200 K": 26.5, "298 K": 35.3, "600 K": 52.0, "1000 K": 64.5}, "isochoric_heat_capacity_J_per_K_mol_atoms": {"50 K": 8.4, "100 K": 15.0, "200 K": 21.0, "298 K": 23.0, "600 K": 24.4, "1000 K": 24.8}, "isochoric_specific_heat_at_298_K_J_per_g_K": 0.329, "mean_on_site_force_constant_N_per_m": {"Li": 45, "In": 146, "Se": 112}, "rms_displacement_along_one_axis_at_298_K_Å": {"Li": 0.16, "In": 0.127, "Se": 0.128}, "rms_displacement_along_one_axis_at_0_K_Å": {"Li": 0.093, "In": 0.043, "Se": 0.048}, "rms_displacement_by_axis_at_298_K_Å": {"Li": {"a": 0.161, "b": 0.158, "c": 0.162}, "In": {"a": 0.126, "b": 0.129, "c": 0.127}, "Se": {"a": 0.13, "b": 0.127, "c": 0.126}}}, "measured": ["The measured standard entropy is 36.65 J/(K·mol of atoms), with an excess heat capacity below about 80 K, at 298 K, by adiabatic calorimetry (Gmelin and Honle, Thermochimica Acta, 1995).", "A measured entropy includes any share of the spins and of the conduction electrons, and what expansion adds, which a value at a fixed volume leaves out.", "Measured: Debye temperature 265 K (calorimetric, adiabatic microcalorimetry from 2 K).", "Measured: heat capacity 95.08 J/(mol K) (295 K, calorimetry).", "Measured: heat capacity 95.08 J/(mol K), or 23.77 J/(K·mol of atoms) (295 K, calorimetry).", "Measured: standard entropy 146.6 J/(mol K) (298.15 K, adiabatic calorimetry)."], "structure": {"cell": {"a": 7.22, "b": 8.419, "c": 6.824}, "sites": [["Li", "4a", 0.0872, 0.1233, 0], ["In", "4a", 0.0802, 0.6257, 0.0019], ["Se", "4a", 0.0811, 0.6307, 0.3823], ["Se", "4a", 0.0824, 0.121, 0.3722]], "relaxed_in": "r²SCAN+rVV10", "starting_structure": "a calculated one from the Materials Project"}, "ground_state": {"method": "r²SCAN+rVV10", "program": "dft", "energy_above_hull_meV_per_atom": 0, "magnetic_order": "none"}, "notes_on_the_results": {"notes": ["The zone's boundary is listed only where a wave doubles the cell. The softest mode there has 50% of its kinetic energy on Se and 48% on In. In moves furthest."]}, "run_times": {"this_property": ["r²SCAN+rVV10 single point (16 atoms, 64 k-points): 28 s on 4 vCPUs (AMD EPYC).", "r²SCAN+rVV10 single point, 108 runs: from 9 s (16 atoms, 64 k-points) to 78 s (32 atoms, 32 k-points) on 16 vCPUs, summing to 68 min.", "r²SCAN DFPT permittivity and Born charges with their ground state (16 atoms, 36 k-points, further k-points of its own for the field's response): 3.3 min on 4 vCPUs (Intel Xeon 6975P-C).", "phonopy, phonon spectrum and thermal properties from given force constants (16 atoms): 3 s on 4 vCPUs (AMD EPYC).", "phonopy, phonon density of states from given force constants (16 atoms): 2 s on 4 vCPUs (AMD EPYC).", "phonopy, phonon dispersion from given force constants (16 atoms): 1 s on 4 vCPUs (AMD EPYC).", "Together these used 18 vCPU-hours."]}}